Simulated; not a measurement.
{"formula": "SnO2", "space_group": "P4_2/mnm", "property": "the gap in a hybrid whose exact exchange follows the crystal's screening at every distance", "method": {"name": "a range-separated dielectric-dependent hybrid, starting from the crystal as relaxed in r²SCAN", "program": "dft", "run_in": "DD-RSH-CAM with spin–orbit coupling", "in_general": "DD-RSH-CAM (Chen et al., 2018, Phys. Rev. Materials 2, 073803) has full exact exchange at short range, and at long range a share 1/ε∞, by r²SCAN. Elements beyond Ni bring spin–orbit coupling, except beside some lanthanides. Zero-point motion is omitted. On 37 semiconductors without O or Cu, at measured cells, its mean error was 0.16 eV, and plain HSE06's 0.22. Many oxides' gaps are 0.5 to 1 eV too wide. The DFT code gives the permittivity, the screening and the levels. Our own scripts fit the range, and find the band edges, taking levels between the k-mesh's points from a like hybrid of shorter range."}, "notes": ["The DFT code calculated the crystal as relaxed in r²SCAN, with no atom moved, and made its orbitals self-consistent in the dielectric-dependent hybrid DD-RSH-CAM. Here its share of exact exchange falls from 100% at short range to 24.3% at long range, and the rest is PBE's. The share is half way down when two electrons are 0.33 Å apart."], "values": {"band_gap_by_DD-RSH-CAM_in_eV": 4.14, "excess_of_the_least_direct_gap_over_the_band_gap_by_DD-RSH-CAM_in_eV": 0, "electronic_permittivity_by_r²SCAN": 4.12, "inverse_range_of_the_screening_in_Å⁻¹": 1.44}, "structure": {"cell": {"a": 4.76, "c": 3.201}, "sites": [["Sn", "2a", 0, 0, 0], ["O", "4f", 0.3059, 0.3059, 0]], "relaxed_in": "r²SCAN", "starting_structure": "a measured one from the Crystallography Open Database"}, "notes_on_the_results": {"notes": ["The share at long range is the inverse of the electronic permittivity, which by perturbation theory in r²SCAN is 4.12, the mean of the principal values 4.00, 4.00 and 4.35.", "The inverse range, μ = 1.44 Å⁻¹, is fitted to the screening, as calculated at 314 wavevectors in the random-phase approximation on r²SCAN's bands.", "Band gap in DD-RSH-CAM, with spin–orbit coupling: 4.14 eV, direct, at Γ. Without the coupling the band gap is the same."]}, "run_times": {"this_calculation": ["r²SCAN DFPT permittivity and Born charges with their ground state (6 atoms, 192 k-points, 768-point k-mesh for the field's response in a reduced basis): 2.8 min on 4 vCPUs (Intel Xeon).", "RPA@r²SCAN dielectric matrix at one q-point with its ground state (6 atoms, 8 k-points, 651 empty bands, 150 eV screening cutoff): 7 s on 4 vCPUs (Intel Xeon).", "DD-RSH-CAM single point (6 atoms, 175 k-points): 11 s on 16 vCPUs (Intel Xeon).", "r²SCAN+SOC single point with band energies (6 atoms, 72 k-points, with a search for the band edges over many further k-points): 7 s on 16 vCPUs (Intel Xeon).", "DD-RSH-CAM+SOC single point (6 atoms, 175 k-points): 2.7 min on 16 vCPUs (Intel Xeon).", "Together these used 60 vCPU-minutes."]}}